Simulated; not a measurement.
{"formula": "Ni4Nb2O9", "space_group": "Pbcn", "property": "core-level binding energy in X-ray photoemission", "of": {"line": "O 1s"}, "method": {"name": "HSE06 without the valence electrons' spin–orbit coupling, with a core electron taken out of one atom in a supercell of 120 atoms, and the valence electrons relaxed (ΔSCF)", "program": "dft", "known_error": "In our tests without moments, this calculation in HSE06 missed 25 measured lines of B to Ti by 0.45 eV on average, mostly on the low side."}, "notes": ["Counted from the valence band's top, an energy tells as much of that top as of the atom's charge, and a spectrum that is counted from the Fermi level would lie higher.", "The sites of O are numbered as the structure lists them, and a value without a site is the mean over its atoms.", "The energies are the calculation's own, with no measured line to set their scale. In the supercell, the DFT code's search for a lower state of the electrons was off. Satellites, vibrations and surfaces are left out.", "The remaining notes are on the crystal's structure and ground state.", "In our tests on oxides of divalent Mn or Ni, the gap in r²SCAN with a U was mostly too narrow, by up to 1.8 eV.", "r²SCAN+U can choose the wrong magnetic order, or give one to a crystal that really has none."], "values": {"binding_energy_from_the_valence_band_top_eV": 527.34, "binding_energy_from_the_valence_band_top_by_site_eV": {"O1": 527.15, "O2": 527.42, "O3": 527.25, "O4": 527.26, "O5": 527.54}, "counted_from": "the valence band's top"}, "structure": {"cell": {"a": 8.734, "b": 5.078, "c": 14.343}, "sites": [["Ni", "8d", 0.1638, -0.004, 0.187], ["Ni", "8d", 0.1649, 0.0067, 0.502], ["Nb", "8d", 0.0303, 0.5041, 0.8551], ["O", "4c", 0, 0.785, 0.25], ["O", "8d", 0.0048, 0.1652, 0.0856], ["O", "8d", 0.1491, 0.348, 0.2512], ["O", "8d", 0.1654, 0.3338, 0.5967], ["O", "8d", 0.1698, 0.3288, 0.9274]], "relaxed_in": "r²SCAN+U (U = 2.4 eV on Ni)", "starting_structure": "a measured one from the Crystallography Open Database"}, "ground_state": {"method": "r²SCAN+U", "program": "dft", "energy_above_hull_meV_per_atom": 12, "magnetic_order": "ferrimagnetic"}, "notes_on_the_results": {"notes": ["The same calculation in plain r²SCAN gives a mean of 529.07 eV. Part of that difference is the core's own, and alike in all of the element's crystals.", "The spins were started in the crystal's ferrimagnetic order, but without its U.", "The hole leaves the supercell charged. The DFT code adds 0.33 eV for its periodic images, with the electrons' permittivity of 5.3 to 5.7 that it gives in PBEsol+U.", "The remaining notes are on the crystal's structure and ground state.", "Its opposed Ni moments are equal, as in an antiferromagnet, and it counts as ferrimagnetic only because no symmetry relates their sites."]}, "run_times": {"this_property": ["HSE06 single point (60 atoms, 8 k-points, spin-polarised): 2.9 min on 16 vCPUs (AMD EPYC).", "PBEsol+U DFPT permittivity and Born charges with their ground state (60 atoms, 30 k-points, 48-point k-mesh for the field's response in a reduced basis, spin-polarised): 19 min on 32 vCPUs (AMD EPYC).", "pydefect, image-charge correction: 2 s on 4 vCPUs (Intel Xeon).", "HSE06 ΔSCF core-level binding energy from a ground state and a core-hole run, 5 runs (120 atoms, 4 k-points, spin-polarised): 60 min to 2.2 h each on 32 vCPUs, summing to 7.5 h.", "r²SCAN+U single point (60 atoms, 8 k-points, spin-polarised): 57 s on 4 vCPUs (AMD EPYC).", "r²SCAN single point (60 atoms, 8 k-points, spin-polarised): 54 s on 4 vCPUs (AMD EPYC).", "r²SCAN ΔSCF core-level binding energy from a ground state and a core-hole run, 5 runs (120 atoms, 4 k-points, spin-polarised): 3.6 to 5.6 min each on 16 vCPUs (AMD EPYC), summing to 24 min.", "Together these used 259 vCPU-hours."]}}